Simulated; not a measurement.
{"formula": "C13H12O2S2", "space_group": "P-1", "property": "band gap", "method": {"name": "HSE06, without phonons or spin–orbit coupling, but for the values that name the coupling", "program": "dft", "known_error": "In our tests on crystals of molecules or rare-gas atoms, HSE06's gap was 2 to 4.6 eV narrower than our G₀W₀'s and 3.8 narrower than one measured band gap, though 0.3 above one edge of absorption."}, "notes": ["HSE06's band edges were sought on its k-mesh, at points where the ground state's bands lie at or near their edges, and where its own levels pointed to a narrower gap. So a place that symmetry doesn't fix is usually taken from those bands, and is only rough.", "Coordinates of k are in the reciprocal axes of the conventional cell."], "values": {"band_gap_eV": 4.34, "gap_type": "indirect", "valence_top_at": "zone-boundary point k = (0.5, 0.5, −0.5)", "conduction_bottom_at": "near k = (−0.35, 0.31, 0.21)", "least_direct_gap_eV": 4.39, "least_direct_gap_at": "zone-boundary point k = (0.5, 0, −0.5)", "band_gap_with_spin_orbit_eV": 4.34}, "structure": {"cell": {"a": 8.16, "b": 8.586, "c": 9.013, "alpha": 109.16, "beta": 100.72, "gamma": 91.17}, "sites": [["C", "2i", 0.0032, 0.1764, 0.4497], ["C", "2i", 0.0219, 0.8059, 0.8578], ["C", "2i", 0.1272, 0.1573, 0.2221], ["C", "2i", 0.1399, 0.1484, 0.3754], ["C", "2i", 0.1449, 0.787, 0.6318], ["C", "2i", 0.1598, 0.7784, 0.7849], ["C", "2i", 0.2534, 0.5542, 0.3909], ["C", "2i", 0.2925, 0.2137, 0.8355], ["C", "2i", 0.299, 0.3637, 0.8071], ["C", "2i", 0.4084, 0.6518, 0.1907], ["C", "2i", 0.4123, 0.8015, 0.1634], ["C", "2i", 0.4366, 0.1317, 0.8503], ["C", "2i", 0.4491, 0.4329, 0.7953], ["H", "2i", 0.011, 0.1712, 0.5695], ["H", "2i", 0.0308, 0.7958, 0.9758], ["H", "2i", 0.1392, 0.5029, 0.4105], ["H", "2i", 0.1859, 0.4266, 0.7967], ["H", "2i", 0.1745, 0.1622, 0.8458], ["H", "2i", 0.2357, 0.1391, 0.1667], ["H", "2i", 0.257, 0.1212, 0.4375], ["H", "2i", 0.2777, 0.7513, 0.8456], ["H", "2i", 0.2987, 0.8638, 0.1542], ["H", "2i", 0.3551, 0.4751, 0.4029], ["H", "2i", 0.4324, 0.0145, 0.871], ["H", "2i", 0.4555, 0.5508, 0.7755], ["O", "2i", 0.0846, 0.6805, 0.182], ["O", "2i", 0.4685, 0.7363, 0.6559], ["S", "2i", 0.2095, 0.5564, 0.1869], ["S", "2i", 0.324, 0.7615, 0.5391]], "relaxed_in": "r²SCAN+rVV10", "starting_structure": "a measured one from the Crystallography Open Database"}, "ground_state": {"method": "r²SCAN+rVV10", "program": "dft", "energy_above_hull_meV_per_atom": 237, "band_gap_eV": 3.41, "magnetic_order": "none"}, "notes_on_the_results": {"notes": ["Spin–orbit coupling doesn't change the gap in r²SCAN on this structure, and so is taken not to change HSE06's.", "The remaining notes are on the crystal's structure and ground state.", "Its volume ends 7% smaller than in the measured structure from which it began. The calculation leaves out thermal and zero-point expansion."]}, "run_times": {"this_property": ["HSE06 single point with band energies (58 atoms, 12 k-points, bands at 8 k-points): 55 s on 16 vCPUs (Intel Xeon).", "r²SCAN single point, 2 runs (58 atoms): 12 s (18 k-points) and 34 s (96 k-points) on 16 vCPUs (Intel Xeon).", "r²SCAN single point with band energies, 3 runs (58 atoms, 18 k-points): from 12 s (bands at 67 k-points) to 35 s (bands at 78 k-points) on 16 vCPUs, summing to 72 s.", "r²SCAN+SOC single point with band energies (58 atoms, 18 k-points, with a search for the band edges over many further k-points): 25 s on 16 vCPUs (Intel Xeon).", "Together these used 53 vCPU-minutes.", "Of these, the runs added for a study of the band edges with spin–orbit coupling (methods run: r²SCAN, r²SCAN+SOC) used 38 vCPU-minutes.", "A calculation may also rest on runs that weren't added for it."]}}